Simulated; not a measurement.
{"formula": "BaPr2MnS5", "space_group": "I4/mcm", "property": "Bader charges", "method": {"name": "r²SCAN, with Bader's analysis of the density", "program": "our DFT code", "known_error": "In our tests on ten compounds of lanthanides with 4f in the core, our DFT code's charge on the lanthanide was 0.03 to 0.08 e higher than VASP's, and no other element's differed by more."}, "notes": ["A Bader charge is not an oxidation state: in a salt it's usually smaller, and in an alloy it also counts how the atoms share the space.", "Our own script averages the atoms' charges, and gives any maximum of the density on a bond between two like atoms of a non-metal or metalloid to those atoms.", "The remaining notes are on the crystal's structure and ground state.", "Pr is calculated as trivalent, with its 4f electrons held in the core, so their moment and levels are left out. Its PAW file is pslibrary's, regenerated with an added f projector that was set by agreement with VASP.", "r²SCAN can choose the wrong magnetic order, or give one to a crystal that really has none."], "caution": "The crystal's structure or ground state is in some doubt; see the notes after the results.", "structure": {"cell": {"a": 7.963, "c": 13.801}, "sites": [["Ba", "4a", 0, 0, 0.25], ["Pr", "8h", 0.1618, 0.6618, 0], ["Mn", "4b", 0, 0.5, 0.25], ["S", "4c", 0, 0, 0], ["S", "16l", 0.1508, 0.6508, 0.3659]], "relaxed_in": "r²SCAN", "starting_structure": "a measured one from the Crystallography Open Database"}, "values": {"mean_charges_e": {"Ba": 1.54, "Pr": 1.95, "Mn": 1.17, "S": -1.32}, "mean_basin_volumes_Å3": {"Ba": 26.7, "Pr": 19.2, "Mn": 12.9, "S": 28.2}}, "ground_state": {"method": "r²SCAN", "program": "our DFT code", "energy_above_hull_meV_per_atom": 0, "magnetic_order_without_4f_moments": "antiferromagnetic"}, "notes_on_the_results": {"notes": ["The remaining notes are on the crystal's structure and ground state.", "Without a U, the gap in r²SCAN of a compound with moments on an open d shell can be several times too narrow."]}, "run_times": {"this_property": ["Our DFT code, r²SCAN single point with Bader charges (18 atoms, 5×5×5 k-mesh, spin-polarised): 33 s on 16 vCPUs (AMD EPYC)."]}}